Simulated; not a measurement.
{"formula": "K2Te2", "space_group": "P6_3/mmc", "property": "effective masses", "method": {"name": "r²SCAN+rVV10 without spin–orbit coupling or phonons, as the bare bands' conductivity masses, averaged over each edge's carriers at 300 K", "program": "The DFT code and BoltzTraP2 26.3.1", "known_error": "In our tests against HSE06 with spin–orbit coupling, r²SCAN's mean masses were 8% off for the electrons of 12 semiconductors and 13% off for the holes of nine, which were mostly too light."}, "notes": ["A carrier's mass is the harmonic mean over directions.", "The distance to the next band is the least at one k-point, among the states within 0.1 eV of the edge.", "Spin–orbit coupling on its heavy atoms can change the masses markedly.", "Spin–orbit coupling splits a degenerate valence top, and can make the holes' density-of-states mass lighter.", "The remaining notes are on the crystal's structure and ground state.", "A real form can lie above another if it is made at high pressure or temperature. DFT can also misrank two forms, as r²SCAN puts rutile above anatase, and hcp Co above bcc.", "Without spin–orbit coupling, a narrow gap in r²SCAN+rVV10 of a compound of Sb, Te, Hg or Tl can be too wide as well as too narrow.", "With spin–orbit coupling a gap in r²SCAN+rVV10 is usually too narrow, so it needn't be nearer the real one than the gap without."], "structure": {"cell": {"a": 5.557, "c": 12.147}, "sites": [["K", "2a", 0, 0, 0], ["K", "2c", "1/3", "2/3", 0.25], ["Te", "4f", "1/3", "2/3", 0.6342]], "relaxed_in": "r²SCAN+rVV10", "starting_structure": "a calculated one from the Materials Project"}, "values": {"electron_mass_mₑ": 0.47, "electron_masses_by_direction_mₑ": {"in the ab plane": 0.57, "along c": 0.34}, "electron_density_of_states_mass_mₑ": 0.44, "effective_density_of_conduction_states_at_300_K_per_cm3": 7.4e+18, "conduction_bottom_at": "Γ", "distance_to_the_next_conduction_band_eV": 1.12, "hole_mass_mₑ": 1.2, "hole_masses_by_direction_mₑ": {"in the ab plane": 1.7, "along c": 0.75}, "hole_density_of_states_mass_mₑ": 1.9, "effective_density_of_valence_states_at_300_K_per_cm3": 6.8e+19, "valence_top_at": "Γ", "distance_to_the_next_valence_band_eV": 0.0}, "ground_state": {"method": "r²SCAN+rVV10", "program": "dft", "energy_above_hull_meV_per_atom": 17, "magnetic_order": "none"}, "notes_on_the_results": {"notes": ["Two bands meet at the valence top.", "The remaining notes are on the crystal's structure and ground state.", "The crystal lies 17 meV per atom above another structure of this formula, one built by analogy with a form of RbTe, in space group Pbam."]}, "run_times": {"this_property": ["r²SCAN+rVV10 single point with band energies (8 atoms, 108 k-points, bands at 30 k-points): 14 s on 4 vCPUs (AMD EPYC).", "r²SCAN+rVV10 single point with band energies, 4 runs (8 atoms, 108 k-points): from 10 s (bands at 128 k-points) to 13 s (bands at 320 k-points) on 16 vCPUs (AMD EPYC), summing to 46 s.", "BoltzTraP2, band interpolation and Boltzmann transport (8 atoms, 5 bands, 227 irreducible k-points): 5 s on 4 vCPUs (AMD EPYC).", "Together these used 14 vCPU-minutes."]}}